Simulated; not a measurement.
{"formula": "Fe5RhAl6", "space_group": "Cmmm", "property": "magnetic moments under pressure", "method": {"name": "r²SCAN, from cells of slightly less and more volume with the shape and atoms relaxed, at 0 K", "program": "dft", "known_error": "In our tests of r²SCAN on three strongly magnetic metals, the net moment's fall with pressure was within 12% of the measured one in two of them, but three times too small in YFe₂, and in 29 crystals whose d ln m/d ln V was 1 or more, another meta-GGA found no magnetic order in half, and typically differed by a factor of two in the rest."}, "notes": ["The remaining notes are on the crystal's structure and ground state.", "r²SCAN puts the magnetic metals Cr, Fe and Co too low in energy beside many of their compounds, so one that has been made can seem unstable, most of all where that element is among its competing phases.", "r²SCAN can give a metal moments that are too large, or that the real one lacks, and can choose the wrong order."], "structure": {"cell": {"a": 3.93, "b": 11.793, "c": 6.568}, "sites": [["Fe", "2a", 0, 0, 0], ["Fe", "4i", 0, 0.3349, 0], ["Fe", "4j", 0, 0.3315, 0.5], ["Rh", "2d", 0, 0, 0.5], ["Al", "4l", 0, 0.5, 0.2516], ["Al", "8n", 0, 0.1683, 0.249]], "relaxed_in": "r²SCAN", "starting_structure": "a calculated one from the Alexandria database"}, "values": {"log_moment_slope_with_log_volume": 1.33, "hydrostatic_bulk_modulus_GPa": 146}, "ground_state": {"method": "r²SCAN", "program": "dft", "energy_above_hull_meV_per_atom": 35, "magnetic_order": "antiferromagnetic"}, "notes_on_the_results": {"notes": ["With 2% less and more volume (steps of 0.02 in ln V), and the shape and atoms relaxed, in the same magnetic order, the pressure changes by +3.06 and −2.80 GPa, which is a bulk modulus of 146 GPa. Each 1% of volume changes a by 0.27%, b by 0.27% and c by 0.46%.", "The integral of the spin density's size, which is 1.01 μB per atom, changes by −2.66% when squeezed and by +2.66% when stretched, so d ln m/d ln V is 1.33."]}, "run_times": {"this_property": ["r²SCAN relaxation in a fixed cell, 6 runs (24 atoms, 270 k-points, spin-polarised): from 22 s (2 steps) to 47 s (3 steps) on 16 vCPUs (AMD EPYC), summing to 3.4 min."]}}